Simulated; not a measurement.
{"material": "P-3m1 PtSe₂(0001) on Fm-3m Xe(111)", "family": "metals on semiconductors and insulators", "design": {"substrate": "Xe", "film": "PtSe2", "fit": 1}, "method": "One abrupt interface between two stoichiometric slabs in vacuum, at 0 K, with the film strained to the substrate. Indices are on the axes of each space group's standard setting. Each crystal was relaxed beforehand in r²SCAN+rVV10 in VASP. The learned potential PET-MAD ranked its faces and endings, and with D3 chose the arrangement, and but for magnetic metals and some other magnets set the film's thinning and inner displacements and each slab's far face, which DFT holds as they are. r²SCAN+rVV10 in our DFT code (PAW, 480 eV, dipole correction) relaxed up to 6 Å on each side of the interface, and the same atoms of each slab alone, for up to three pairs of endings. The values are those of the pair with the highest work of separation less the cost of its two cuts, which is the potential's less what the bare slabs gain in DFT. Band edges are those of the unstrained bulk crystals in HSE06, plus any spin–orbit shift from r²SCAN in VASP, lined up by the atoms' potentials in each slab's middle, and followed to the interface along any field there.", "check_against_measurements": {"summary": "The barriers were compared with published measurements on 249 pairs, whatever face was measured and with a pair's two barriers related by its measured gap, and were 0.45 eV off for electrons and 0.53 for holes (root mean square), with the largest misses on wide gaps. Their differences between two substrates under one metal beat predicting none, though for electrons only narrowly without the gaps of over 5 eV, but those between two metals on one substrate didn't: they were 0.44 eV off against 0.38, though 70% of those measured at 0.2 eV or more had the right sign. The works were compared with those of 62 pairs, mostly from liquid drops on ceramics or glass and then raised by 28% (the median by which the solid metals' calculated surface energies exceed their liquids' measured surface tensions), and were 0.76 J/m² too high on average, most of all on nitrides, SiC and diamond, and their differences were worse than predicting none (1.04 against 0.54 J/m²). The dipole is unchecked. Where two metals' barriers were calculated to differ by 0.65 eV or more, the measured difference was typically a third of that, so a ranking of metals is the calculation's, and may not hold in real contacts. The 25 electron barriers that were calculated at 0.6 eV or less, with 1.5 eV or more for holes, were 0.5 eV too low on average. About a fifth of the library was added after this comparison: most of its magnets, ordered alloys and semimetals, every crystal of over 24 atoms, and those with Pr, Nd or a noble gas. Eleven electron barriers with those metals, seven of them Cr's, were then 0.77 eV off, or 0.43 without Cr on BN, which was 2.2 eV too low. Three more were stopped unfinished.", "properties": {"electron barrier": {"bar": "missed, with an error in a change of substrate of 0.63 eV, against a bar of 0.40 and 1.31 for predicting no change", "least_change_taken_as_resolved": "0.65 eV"}, "hole barrier": {"bar": "missed, with an error in a change of substrate of 0.80 eV, against a bar of 0.40 and 1.71 for predicting no change", "least_change_taken_as_resolved": "0.8 eV"}}, "failed": {"a barrier's change between two metals on one substrate": "an error of 0.44 eV, against a bar of 0.40 and 0.38 for predicting no change", "work of separation": "an error in a change of 1.04 J/m², against a bar of 0.45 and 0.54 for predicting no change"}}, "known_limit": "Against measurements of liquid metals on crystals with a gap, this method's works of separation did worse than predicting no change. They are those of ideal, clean faces, and can be many times the measured ones, above all on diamond, SiC and nitrides. Our DFT code often warns that a k-mesh, which is shifted off Γ, lacks the crystal's symmetry. For 107 bulk crystals with that warning, the HSE06 gaps were within 0.1 eV of VASP's. Its effect on the slabs is untested.", "warnings": ["Nothing tests how far the two crystals would react in time, or whether this interface could be grown. Other faces, endings or oxygen contents can give very different values."], "caution": "Some of these results are doubtful; see the notes after them.", "substrate": {"formula": "Xe", "space_group": "Fm-3m", "lattice_lengths_A": [6.121, 6.121, 6.121], "face": "(111)", "cells_in_the_ending": 1, "outer_planes_before_relaxing": "Xe, Xe at 3.5 Å", "hse06_gap_eV": 6.97, "r2scan_rvv10_gap_without_spin_orbit_coupling_eV": 6.83, "spin_orbit_coupling_included": true, "bare_ionisation_energy_eV": 7.96, "bare_electron_affinity_eV": 0.99}, "film": {"formula": "PtSe2", "space_group": "P-3m1", "lattice_lengths_A": [3.73, 3.73, 5.346], "face": "(0001)", "cells_in_the_ending": 1, "outer_planes_before_relaxing": "Se, Pt at 1.3 Å, Se at 2.6 Å", "on_the_relaxed_bare_face": "each element's outermost atom lies at a depth of 0.0 Å for Se and 1.3 Å for Pt", "note": "The lattice lengths are the unstrained crystal's, and the bare levels the strained film's.", "bare_work_function_eV": 4.96}, "fit": "4 cells of PtSe₂(0001) on 3 of Xe(111), with [2-1-10] along [1-21], in 48.7 Å² and 54 atoms; the film is strained by +0.5% and +0.5% in the plane and −0.8% along its normal", "values": {"electron_barrier_eV": 3.83, "hole_barrier_eV": 3.14, "work_of_separation_J_per_m2": 0.16, "shortest_distance_across_A": 3.93, "interface_dipole_eV": 0.14}, "standard_errors": {"electron_barrier_eV": 0.15, "hole_barrier_eV": 0.15, "interface_dipole_eV": 0.15}, "definitions": {"electron_barrier_eV": "The substrate's conduction edge less the Fermi level.", "hole_barrier_eV": "The Fermi level less the substrate's valence edge.", "work_of_separation_J_per_m2": "The energy to part the interface into two relaxed slabs, with the film still strained.", "shortest_distance_across_A": "The shortest distance between an atom of the substrate and one of the film.", "interface_dipole_eV": "How far joining raises the film's levels against the substrate's, from where a common vacuum level puts them.", "standard_errors": "Rough allowances for tied endings, a field in a slab, charge in r²SCAN's bands or a semimetal's gap on the k-mesh. They aren't statistical, and leave out the method's own error."}, "search": ["the learned potential PET-MAD, with D3's dispersion, relaxed 32 placings, and has a work of separation of 0.13 J/m² for this one", "PtSe₂ ends, before relaxing and in one cell of its face, in Se, Pt at 1.3 Å, Se at 2.6 Å"], "other_endings": [], "bonding": "shortest distance across 3.93 Å (Se–Xe, the film's atom first); contacts within 1.17 times their covalent radii and 0.7 Å of both atoms' shortest: none", "structure": {"cell_A": [[0.0, 7.497, 0.0], [-6.492, -3.748, 0.0], [0.0, 0.0, 48.0]], "symbols": "Xe Xe Xe Xe Xe Xe Xe Xe Xe Xe Xe Xe Xe Xe Xe Xe Xe Xe Se Pt Se Se Pt Se Se Pt Se Se Pt Se Se Pt Se Se Pt Se Se Pt Se Se Pt Se Se Pt Se Se Pt Se Se Pt Se Se Pt Se", "substrate_atoms": 18, "positions_from_the_learned_potential_A": [[-2.17, 1.24, 6.6], [-4.34, 2.5, 10.22], [-6.49, 3.75, 13.83], [-2.16, 1.25, 17.36], [-4.31, 2.5, 20.96], [-4.32, -0.02, 24.61], [-4.34, 4.99, 6.6], [-0.01, 2.5, 10.22], [-2.16, 3.75, 13.83], [-4.33, -2.5, 17.36], [-6.47, -1.24, 20.92], [-6.48, -3.69, 24.51], [-0.01, 4.99, 6.6], [-2.18, -1.25, 10.22], [-4.33, 0.0, 13.83], [-6.49, 1.25, 17.36], [-2.15, -1.24, 20.95], [-2.1, 3.75, 24.56], [-2.01, 2.77, 41.4], [-4.17, 2.77, 40.1], [-3.09, 4.64, 38.82], [-2.01, 2.78, 36.13], [-4.18, 2.78, 34.84], [-3.09, 4.65, 33.55], [-2.01, 2.77, 30.86], [-4.17, 2.77, 29.59], [-3.1, 4.65, 28.29], [-2.01, -0.98, 41.4], [-4.17, -0.98, 40.1], [-3.09, 0.9, 38.82], [-2.01, -0.97, 36.13], [-4.18, -0.97, 34.84], [-3.09, 0.9, 33.55], [-2.01, -0.98, 30.86], [-4.18, -0.97, 29.58], [-3.09, 0.9, 28.29], [-5.25, 0.9, 41.4], [-0.92, 4.65, 40.1], [-6.34, 2.77, 38.82], [-5.26, 0.9, 36.13], [-0.93, 4.65, 34.84], [-6.34, 2.78, 33.55], [-5.26, 0.89, 30.86], [-0.93, 4.64, 29.58], [-6.34, 2.76, 28.29], [-5.25, -2.85, 41.4], [-0.92, 0.9, 40.1], [-6.34, -0.98, 38.82], [-5.26, -2.85, 36.13], [-0.93, 0.9, 34.84], [-6.34, -0.97, 33.55], [-5.26, -2.85, 30.86], [-0.93, 0.9, 29.58], [-6.34, -0.98, 28.28]], "relaxed_positions_A": [[-2.17, 1.24, 6.6], [-4.34, 2.5, 10.22], [-6.49, 3.75, 13.83], [-2.16, 1.25, 17.36], [-4.31, 2.5, 20.96], [-4.33, -0.02, 24.59], [-4.34, 4.99, 6.6], [-0.01, 2.5, 10.22], [-2.16, 3.75, 13.83], [-4.33, -2.5, 17.36], [-6.47, -1.24, 20.93], [-6.48, -3.69, 24.49], [-0.01, 4.99, 6.6], [-2.18, -1.25, 10.22], [-4.33, 0.0, 13.83], [-6.49, 1.25, 17.36], [-2.15, -1.25, 20.96], [-2.1, 3.74, 24.55], [-2.01, 2.77, 41.38], [-4.17, 2.77, 40.08], [-3.09, 4.64, 38.81], [-2.01, 2.77, 36.12], [-4.18, 2.77, 34.82], [-3.09, 4.65, 33.53], [-2.01, 2.77, 30.85], [-4.17, 2.77, 29.57], [-3.09, 4.65, 28.27], [-2.01, -0.98, 41.38], [-4.17, -0.98, 40.08], [-3.09, 0.89, 38.81], [-2.01, -0.98, 36.12], [-4.18, -0.98, 34.82], [-3.09, 0.9, 33.53], [-2.01, -0.98, 30.85], [-4.17, -0.97, 29.57], [-3.08, 0.9, 28.27], [-5.25, 0.89, 41.38], [-0.93, 4.64, 40.08], [-6.34, 2.77, 38.81], [-5.26, 0.9, 36.12], [-0.93, 4.65, 34.82], [-6.34, 2.77, 33.53], [-5.25, 0.9, 30.85], [-0.93, 4.64, 29.57], [-6.33, 2.77, 28.27], [-5.25, -2.86, 41.38], [-0.93, 0.89, 40.08], [-6.34, -0.98, 38.81], [-5.26, -2.85, 36.12], [-0.93, 0.9, 34.82], [-6.34, -0.98, 33.53], [-5.25, -2.85, 30.85], [-0.92, 0.9, 29.57], [-6.34, -0.98, 28.27]], "largest_force_eV_per_A": 0.012}, "notes_on_the_results": {"warnings": ["PtSe₂ has few states at its Fermi level, which its faces, strain or doping can therefore move, and it's calculated without spin–orbit coupling. On this k-mesh its slab shows a gap of 0.31 eV, within which that level is unsure, and the standard errors allow half of it.", "The calculated cell of PtSe₂ differs in shape from its measured one by over 5%, so the fit and the strains may not be the real crystal's."]}, "run_times": ["structure search with the learned potential PET-MAD and D3 (54 atoms): 102 s on 16 vCPUs (AMD EPYC).", "r²SCAN+rVV10 potentials and edges of a bulk crystal in our DFT code (1 atoms): 4 s on 16 vCPUs (AMD EPYC).", "HSE06 band edges of a bulk crystal in our DFT code (1 atoms): 6 s on 16 vCPUs (AMD EPYC).", "r²SCAN+rVV10 relaxation of a slab in our DFT code, 3 runs (18 to 54 atoms): 46 to 383 s each on 16 vCPUs (Intel Xeon).", "r²SCAN+rVV10 single point of a slab in our DFT code (54 atoms): 148 s on 60 vCPUs (AMD EPYC).", "r²SCAN+rVV10 single point of a slab in our DFT code, 2 runs (18 to 36 atoms): 92 to 159 s each on 16 vCPUs (Intel Xeon)."]}